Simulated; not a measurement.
{"formula": "Cs3PuF7", "space_group": "Cm", "property": "magnetic ground state among collinear orders", "method": {"name": "r²SCAN", "program": "dft", "known_error": "On compounds of Ce, Yb and the actinides in our tests, it told rightly whether a magnet has a net moment or is an antiferromagnet in 29 of 41, and gave moments to 30 of 43 that have no magnetic order."}, "notes": ["The moments are spins alone, and a site's is that within a sphere whose radius is about 0.4 of its atom's shortest bond.", "The values with spin–orbit coupling rest on a further run, with no atom moved and the spins started along c. All the others leave it out. A small change in an actinide's spin doesn't show that the coupling matters little.", "A partly filled 5f shell has several states in r²SCAN, and a calculation can end in one that is up to 0.1 eV per atom above the lowest, with another gap and another ranking of the magnetic orders.", "The moments on plutonium are the spins alone, without the orbital moment, which opposes the spin and is usually as large or larger. The real moments on plutonium, and their order, may be quite different, or they may vanish.", "r²SCAN puts the filled 5f levels of plutonium too high and the empty ones too low, so the real gap may be much wider than r²SCAN's, as it was by 1.5 to 2 eV in our tests of three dioxides."], "caution": "Some of these results are doubtful; see the notes after them.", "values": {"magnetic_order": "ferromagnetic", "kind_of_order_is_decided_in_this_method": false, "net_moment_μB_per_formula_unit": 4.0, "magnetisation_T": 0.17, "site_moments_μB": {"Pu": 3.52}, "with_spin_orbit": {"sizes_of_spin_moments_μB": {"Pu": 3.36}, "net_spin_moment_μB_per_formula_unit": 3.84}, "without_it_on_the_same_k_points": {"sizes_of_spin_moments_μB": {"Pu": 3.52}, "net_spin_moment_μB_per_formula_unit": 4.0}, "list_of_orders": [{"order": "spins opposed in none of the Pu–Pu pairs at 6.53 Å and all at 7.64 Å", "energy_meV_per_magnetic_atom": 0.0}, {"order": "parallel spins", "energy_meV_per_magnetic_atom": 0}, {"order": "spins opposed in all of the Pu–Pu pairs at 6.53 Å and none at 7.64 Å", "energy_meV_per_magnetic_atom": 0.1}, {"order": "spins opposed in half of the Pu–Pu pairs at 6.53 Å and none at 7.64 Å", "energy_meV_per_magnetic_atom": 0.1}]}, "structure": {"cell": {"a": 9.469, "b": 9.002, "c": 7.638, "beta": 124.72}, "sites": [["Cs", "2a", 0, 0, 0], ["Cs", "4b", 0.0017, 0.2616, 0.4926], ["Pu", "2a", 0.5435, 0, 0.0242], ["F", "2a", 0.3712, 0, 0.1368], ["F", "2a", 0.6307, 0, 0.806], ["F", "2a", 0.8348, 0, 0.2319], ["F", "4b", 0.1292, 0.2953, 0.2213], ["F", "4b", 0.3783, 0.1734, 0.7931]], "relaxed_in": "r²SCAN", "starting_structure": "a calculated one from the Alexandria database"}, "ground_state": {"method": "r²SCAN", "program": "dft", "energy_above_hull_meV_per_atom": 0}, "notes_on_the_results": {"notes": ["By their coarse meshes of k-points, the list's energies can be several meV off.", "The lowest orders that were compared lie within 1 meV per magnetic atom of each other, so in this method the crystal would order only below about 10 K, if at all, unless other pairs of spins couple more strongly.", "The crystal's relaxation moved far from the starting structure.", "The magnetic order is undecided, since the lowest states are too close to rank with confidence. One of them has opposed spins and no net moment, and the values are for another.", "This is the lowest state found from six collinear starts. The list's distances and energies, per Pu, are from rougher runs with fewer k-points, on the structure relaxed from parallel spins. With the full k-points, and relaxed only where that promised a gain, the best other state lies within 0.1 meV per Pu of it. The list leaves out further states, from +0.1 up."]}}